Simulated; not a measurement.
{"formula": "Y2Rh3Al", "space_group": "R-3m", "property": "Bader charges", "method": {"name": "r²SCAN, with Bader's analysis of the density", "program": "our DFT code", "known_error": "In our tests on over 100 crystals, our DFT code's and VASP's mean charges of an element differed by 0.01 e in the median, and by about 0.3 e at most, in perchlorates, where our DFT code's match a calculation with all the electrons."}, "notes": ["A Bader charge is not an oxidation state: in a salt it's usually smaller, and in an alloy it also counts how the atoms share the space.", "Our own script averages the atoms' charges, and gives any maximum of the density on a bond between two like atoms of a non-metal or metalloid to those atoms.", "Electrons between the atoms, as in an electride, count as an atom's unless the density has a maximum there."], "values": {"mean_charges_e": {"Y": 1.59, "Rh": -1.6, "Al": 1.63}, "mean_basin_volumes_Å3": {"Y": 14.9, "Rh": 23.1, "Al": 7.7}}, "structure": {"cell": {"a": 5.625, "c": 11.667}, "sites": [["Y", "6c", 0, 0, 0.3686], ["Rh", "9d", 0.5, 0, 0.5], ["Al", "3a", 0, 0, 0]], "relaxed_in": "r²SCAN", "starting_structure": "a calculated one from the Alexandria database"}, "ground_state": {"method": "r²SCAN", "program": "our DFT code", "energy_above_hull_meV_per_atom": 24, "magnetic_order": "none"}, "run_times": {"this_property": ["Our DFT code, r²SCAN single point with Bader charges (6 atoms, 10×10×10 k-mesh): 24 s on 4 vCPUs (AMD EPYC)."]}}